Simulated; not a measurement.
{"formula": "MnAl", "space_group": "P4/mmm", "property": "dilute substitutional solute", "of": {"solute": "Cu"}, "method": {"name": "r²SCAN supercell, relaxed in a fixed cell and corrected for its strain", "program": "dft", "known_error": "In pure non-magnetic metals, plain r²SCAN missed 22 measured heats of solution by 0.13 eV on average and up to 0.5, 32 changes of volume by 0.6 Å³ and up to 3.8, with transition metals' the worst, and 18 bindings with a vacancy by 0.07 eV and up to 0.2, and all three heats at saturation were 0.3 to 0.7 eV too high; no compound was checked; no magnet was checked in this functional."}, "notes": ["One atom of Cu took the place of one of Mn or Al in an antiferromagnetic supercell of 64 atoms that repeats every 10.6 Å, and the atoms were relaxed in the fixed cell. Each of two unlike sites was calculated.", "No site between the atoms was calculated. Each relaxation kept its starting symmetry, so a lower form with less would have been missed. Zero-point motion and the entropy of vibrations are left out.", "The remaining notes are on the crystal's structure and ground state.", "r²SCAN can give a metal moments that are too large, or that the real one lacks, and can choose the wrong order.", "r²SCAN's large moments on Mn made several metals' volumes over 5% too large in our tests."], "values": {"replaces": "Mn", "heat_of_solution_from_its_element_eV": -0.13, "chemical_potential_of_the_replaced_atom_for_that_heat_from_its_element_eV": -0.49, "heat_of_solution_at_saturation_eV": 0.19, "change_of_volume_Å3_per_solute_atom": -2.2}, "structure": {"cell": {"a": 2.786, "c": 3.578}, "sites": [["Mn", "1a", 0, 0, 0], ["Al", "1d", 0.5, 0.5, 0.5]], "relaxed_in": "r²SCAN", "starting_structure": "a calculated one from the Materials Project"}, "ground_state": {"method": "r²SCAN", "program": "dft", "energy_above_hull_meV_per_atom": 0, "magnetic_order": "antiferromagnetic"}, "notes_on_the_results": {"notes": ["Its heat of solution on Mn is −0.13 eV, counted from fcc Cu (space group Fm-3m), so dissolving it gives off heat. That is for the growth of the host that favours the solute most, with a chemical potential, counted from the element at 0 K, of −0.49 eV for Mn, in equilibrium with solid Mn₃Al₅ from Alexandria. It would be 0.32 eV on Al, in the growth that favours each. So those differences aren't site preferences. In a growth in which the host is poorest in Mn, the Cu prefers the site of Mn to that of Al by 0.89 eV. In a growth in which the host is poorest in Al, the Cu prefers the site of Mn to that of Al by 0.01 eV. At saturation the heat on Mn is 0.19 eV, with chemical potentials, counted from the elements at 0 K, of −0.32 eV for Cu and −0.49 eV for Mn, in equilibrium with solid MnCuAl₂ from the Materials Project. The higher that is, the less dissolves.", "Relaxing moves the nearest atoms: 8 Al by 0.01 Å inwards on average; 4 Mn by 0.01 Å outwards on average. By the cell's stress and the host's bulk modulus, each atom of Cu would shrink the crystal by 2.2 Å³, or 16% of a mean atom's volume. The Cu itself has next to no moment. The cell has a net moment of 3.46 μB."]}, "run_times": {"this_property": ["Choice of a supercell: 2 s on 16 vCPUs (Intel Xeon).", "r²SCAN single point, 3 runs (4 atoms, 3,072 k-points, spin-polarised): 11 to 13 s each on 4 vCPUs, summing to 36 s.", "r²SCAN single point, 6 runs (64 atoms, spin-polarised): from 35 s (16 k-points) to 4.3 min (192 k-points) on 16 vCPUs (AMD EPYC), summing to 9.7 min.", "r²SCAN relaxation in a fixed cell, 4 runs (64 atoms, 16 k-points, spin-polarised, 4 steps): 31 to 67 s each on 16 vCPUs, summing to 3.2 min.", "Together these used 3.5 vCPU-hours.", "Its runs, timed or not, include those on the perfect crystal, but not any shared ones behind its elements' energies and its competing phases."]}}